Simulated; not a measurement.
{"property": "capture of carriers at a defect's level", "host": "α-Al₂O₃", "formula": "Al2O3", "space_group": "R-3c", "defect": "C on a site of Al next to Hf on a site of Al", "symbol": "C_Al–Hf_Al", "level": "(+2/+1)", "series": ["Capture at the levels of C_Al–Hf_Al in α-Al₂O₃", "Capture at the (+2/+1) level of C_Al in α-Al₂O₃, alone and with a neighbouring defect", "Capture at the (+2/+1) level of Hf_Al in α-Al₂O₃, alone and with a neighbouring defect"], "method": "Every value is calculated by DFT, and not measured, in our plane-wave PAW DFT code. Each is under its method's name: the screened hybrid HSE06; DD-r²SCAN, which is r²SCAN with a share of 1/ε∞ = 0.322 of unscreened exact exchange; the middle-range hybrid HISS; or plain r²SCAN, whose gap is too narrow. The cell has 190 sites, on r²SCAN's lattice, with one mean-value k-point and smooth cutoffs centred on 510 eV (HSE06 and HISS) and 540 eV (DD-r²SCAN and r²SCAN). Each charge's start came from a search of many sites, shapes and spins in r²SCAN and HSE06, on an earlier build. HSE06 relaxed those starts. To find two states that a downhill path joins, one charge's structure is then given the other charge and relaxed. Each method relaxed both states at those spins, and followed each along the line through the minima, with closed shells kept unpolarised. Lower electronic states were searched for at both minima's structures, and not at the other points. The points take a looser SCF tolerance than the default, which moved a test's energy by under 0.2 meV. Where the carrier leaves its orbital on the defect, the difference of the two curves is extended as a straight line. Levels have Kumagai and Oba's correction (Phys. Rev. B 89, 195205), and count from that method's own band edges. The ions beyond the cell are added, as a second vibration that a point charge displaces, to the relaxation energies, Huang–Rhys factors, light, barriers and cross-sections. Cross-sections follow Alkauskas, Yan and Van de Walle (Phys. Rev. B 90, 075202), on each method's anharmonic curves. All take HSE06's electron–phonon coupling with the bands within 26 meV of the edge, uncorrected for the cell's charge, and a point charge's Sommerfeld factor at HSE06's harmonic mean mass. That analysis is by our own code. There is no spin–orbit coupling, dispersion term, vibrational entropy or narrowing of the gap by vibrations.", "lab_check": {"result": "This kind missed most of the marks that were set before it was compared with measurements. Only its levels passed. The figures are HSE06's, mostly for Si, Ge and GaN, and no gate oxide or silicon nitride was checked.", "levels": "Passed in HSE06 and DD-r²SCAN, and missed in the other two. 55 of 57 were found, and missed by 0.13 eV on average (10% of the gap), and by up to 0.67. DD-r²SCAN's missed by 0.13, HISS's by 0.18 and r²SCAN's by 0.28. Differences within a host missed by 0.14 eV, which is 90% of their mean size, though those over 0.2 eV had the right sign in 93% of pairs. The only three in oxides (Ga₂O₃ and ZnO) were all about 0.4 eV too shallow (34 to 71% of their depth). HSE06's gaps of GaN and AlN are 8% too narrow, and the other hybrids' 5 to 16% too wide. Oxides' gaps may be further off.", "relaxation_energies": "Missed. 20 were too large by 0.17 eV on average (53% of the measured mean), as an offset and not a factor, and the other hybrids' were larger still. In GaN about 0.07 eV of that comes from how the measured ones are defined. Changes within a host were good to 28%, and those over 0.1 eV had the right sign in 96% of pairs. Ten phonon energies were 37% too low, largely as they leave out the ions beyond the cell.", "light": "Missed. All 16 energies were too low, by 0.45 eV on average (17%; DD-r²SCAN's missed by 12% and HISS's by 11%) and by up to 1.3 in ZnO, though changes over 0.2 eV within a host all had the right sign. Ten widths in GaN were within 11% on average, but their order was unreliable.", "cross_sections": "Missed badly. 30 of 44 got a value. The 16 that release under three times their relaxation energy were off by a median factor of 10, and by up to 10⁵. The other 14 were off by a median factor of about 6,000, and by up to 10¹⁰ or more, nearly all too low, as were all 7 at attractive centres.", "barriers": "Missed. The cross-sections' own had a value for only 11, which missed by 0.02 eV on average, or as much as their size. Of the 16 classical barriers on the curves, 8 were under 0.1 eV, and the rest were 0.12 to 2.3 eV. So a high barrier or a small cross-section here doesn't show that the real capture is slow."}, "known_error": "A random sample, of 69 levels of 25 defects, was repeated in HSE06 in a cell about twice as large, at one k-point. In gaps over 2 eV the levels moved by 0.3% of the gap on average, the relaxation energies by 1.5% of their mean and the barriers by 5% of theirs. In narrower gaps those were 1.3%, 7% and 27%, the last mostly in a few cases. Cross-sections typically moved under twofold, but at worst by over 10⁵ (in Ge). By the later, fuller set of those repeats, about one in nine distances between the minima, and one in seven Huang–Rhys factors, moved by 10% or more. Searching 26 crossings in all coordinates changed their barriers by about 20% of their mean, and lowered 5 by over 0.1 eV. In a small cell, VASP's HSE06 repeated 172 sums of the two relaxation energies to 0.3% of their mean in the wider gaps, and to 0.5% in the narrower. In one more it ended in another electronic state, and was 55% higher. A barrier that rests on an extended curve is rough. Searching 61 defects again, with three times the random moves, found a lower state at 7 of their 183 stable charges (4%).", "definitions": "Q is the mass-weighted distance along the straight line from the higher charge's minimum (x = 0) to the lower's (x = 1). A charge's relaxation energy is its energy at the other's structure above its own minimum. Its phonon energy is from the cell's curvature along Q about that minimum, and its Huang–Rhys factor counts the phonons in its relaxation. A barrier on the curves is the least classical energy at which the two states meet, with the carrier at its band's edge. Tunnelling or a crossing off the line can make a real activation energy far lower, and a repulsive centre's field adds to it. Marcus's is (released − λ)²/4λ, for the mean relaxation energy λ, where the two are within twofold. A capture is inverted if it releases more than the final charge's relaxation energy. Light's energies are vertical ones, between the level and that band's edge. They're given where they lie in the gap and both charges keep the carrier on the defect, and don't show that it glows. A width is at half height, for a Gaussian. It takes one vibration along the line for all those in the cell, and so is narrower than they would give wherever soft and stiff ones both take part. A cross-section is for direct capture by many phonons alone, into one final structure, and is the coefficient over √(3kT/m), with the density-of-states mass. It leaves out capture through excited or hydrogen-like states, other vibrations, Auger capture and light, so a real one can be far larger. The carrier is taken to be in its band, though many oxides trap holes by themselves. A host's atom between the sites, with an empty site beside it, has sometimes just swung aside by about 1 Å, with its bonds whole. A small v is a vacancy.", "notes_with_values_in_HSE06_unless_they_name_another_method": ["Some of these results are doubtful; see the notes after them."], "band_gap_eV": {"HSE06": 8.11, "DD-r²SCAN": 10.15, "HISS": 9.45, "r²SCAN": 7.15}, "level_above_valence_band_eV": {"HSE06": 4.36, "DD-r²SCAN": 5.31, "HISS": 4.96, "r²SCAN": 3.41}, "distance_between_the_minima_u½Å": {"HSE06": 1.76, "DD-r²SCAN": 1.7, "HISS": 1.69, "r²SCAN": 1.76}, "longest_move_of_an_atom_Å": {"HSE06": 0.23, "DD-r²SCAN": 0.23, "HISS": 0.22, "r²SCAN": 0.23}, "part_of_each_relaxation_energy_from_ions_beyond_the_cell_eV": 0.39, "states": [{"charge": 2, "net_spin_μB": 0, "structure_in_HSE06": "One C lies 0.89 Å from a 6-fold site of Al, with 3 O at 1.29 Å. One Hf lies on a 6-fold site of Al, with 6 O at 2.02 to 2.06 Å. Those two atoms are 3.39 Å apart.", "relaxation_energy_eV": {"HSE06": 2.26, "DD-r²SCAN": 2.45, "HISS": 2.41, "r²SCAN": 2.17}, "phonon_energy_meV": {"HSE06": 73, "DD-r²SCAN": 79, "HISS": 79, "r²SCAN": 72}, "Huang_Rhys_factor": {"HSE06": 29.0, "DD-r²SCAN": 30.0, "HISS": 29.0, "r²SCAN": 28.0}}, {"charge": 1, "net_spin_μB": 1, "structure_in_HSE06": "One C lies 0.66 Å from a 6-fold site of Al, with 3 O at 1.39 Å. One Hf lies on a 6-fold site of Al, with 6 O at 2.00 to 2.08 Å. Those two atoms are 3.09 Å apart.", "relaxation_energy_eV": {"HSE06": 1.85, "DD-r²SCAN": 2.02, "HISS": 1.97, "r²SCAN": 1.85}, "phonon_energy_meV": {"HSE06": 69, "DD-r²SCAN": 75, "HISS": 74, "r²SCAN": 68}, "Huang_Rhys_factor": {"HSE06": 25.0, "DD-r²SCAN": 25.0, "HISS": 25.0, "r²SCAN": 25.0}}], "electron_capture": {"reaction": "C_Al–Hf_Al(+2) + e⁻ → C_Al–Hf_Al(+1)", "centre": "attractive", "energy_released_eV": {"HSE06": 3.75, "DD-r²SCAN": 4.83, "HISS": 4.48, "r²SCAN": 3.74}, "barrier_on_the_curves_eV": {"DD-r²SCAN": "not found, as the level stops moving"}, "Marcus's_barrier_eV": {"HSE06": 0.35, "DD-r²SCAN": 0.76, "HISS": 0.6, "r²SCAN": 0.38}, "emitted_light_eV": {"HSE06": 1.9, "DD-r²SCAN": 2.81, "HISS": 2.51, "r²SCAN": 1.89}, "its_width_at_0_K_eV": {"HSE06": 0.74, "DD-r²SCAN": 0.79, "HISS": 0.78, "r²SCAN": 0.74}, "absorbed_light_that_frees_the_carrier_eV": {"HSE06": 6.01, "DD-r²SCAN": 7.28, "HISS": 6.89, "r²SCAN": 5.91}, "doubts_on_the_cross_section": "An attractive centre often captures much faster through its hydrogen-like states.", "direct_multiphonon_cross_section_at_300_K_cm²": {"HSE06": 7.8e-19, "HISS": 4.5e-22, "r²SCAN": 8.9e-19}, "its_range_among_the_hybrids_in_decades": 3.2, "in_HSE06": {"coupling_eV_per_u½Å": 0.1, "coupling_taken_at": "C_Al–Hf_Al(+1)", "Sommerfeld_factor_at_300_K": 20.0, "coefficient_at_300_K_cm³_per_s": 1.5e-11, "cross_section_cm²": {"150 K": 1.1e-18, "450 K": 1.2e-18}, "its_activation_energy_near_300_K_eV": 0.01}}, "hole_capture": {"reaction": "C_Al–Hf_Al(+1) + h⁺ → C_Al–Hf_Al(+2)", "centre": "repulsive", "energy_released_eV": {"HSE06": 4.36, "DD-r²SCAN": 5.31, "HISS": 4.96, "r²SCAN": 3.41}, "Marcus's_barrier_eV": {"HSE06": 0.65, "DD-r²SCAN": 1.06, "HISS": 0.88, "r²SCAN": 0.25}, "emitted_light_eV": {"HSE06": 2.1, "DD-r²SCAN": 2.86, "HISS": 2.55, "r²SCAN": 1.24}, "its_width_at_0_K_eV": {"HSE06": 0.95, "DD-r²SCAN": 1.02, "HISS": 1.02, "r²SCAN": 0.89}, "absorbed_light_that_frees_the_carrier_eV": {"HSE06": 6.21, "DD-r²SCAN": 7.33, "HISS": 6.93, "r²SCAN": 5.26}, "direct_multiphonon_cross_section_at_300_K_cm²": {"HSE06": 2.2e-21, "DD-r²SCAN": 4.1e-24, "HISS": 1.2e-22, "r²SCAN": 9.5e-19}, "its_range_among_the_hybrids_in_decades": 2.7, "in_HSE06": {"coupling_eV_per_u½Å": 0.091, "coupling_taken_at": "C_Al–Hf_Al(+2)", "Sommerfeld_factor_at_300_K": 0.0013, "coefficient_at_300_K_cm³_per_s": 1.7e-14, "cross_section_cm²": {"150 K": 1.6e-22, "450 K": 1.6e-20}, "its_activation_energy_near_300_K_eV": 0.11}}, "agreement_between_methods": {"the_level_lies": {"in the gap's upper half": "HSE06, DD-r²SCAN and HISS", "in the gap's lower half": "r²SCAN"}, "the_lower_barrier_on_the_curves_is": {"the hole's": "HSE06, HISS and r²SCAN"}, "the_electron's_capture_is": {"inverted": "HSE06, DD-r²SCAN, HISS and r²SCAN"}, "the_hole's_capture_is": {"inverted": "HSE06, DD-r²SCAN, HISS and r²SCAN"}, "range_of_λ_among_the_hybrids_as_percent_of_its_mean": 8}, "atoms_in_HSE06": {"orbital_that_takes_the_carrier": "By Löwdin's projections at x = 0.5 and one k-point, which can make like atoms differ, it has 57% on C1 (mostly p), 9% on O1 (mostly p), 9% on O2 (mostly p) and 9% on O3 (mostly p), and 1% on the half of the atoms that is furthest from the defect.", "bonds_and_near_distances_that_change_most_Å_from_+2_to_+1": ["O1–Al3 2.272 → 2.141", "O2–Al2 2.271 → 2.141", "O3–Al1 2.271 → 2.141", "O3–Al4 2.333 → 2.211", "O1–Al6 2.333 → 2.211", "Al5–O2 2.333 → 2.211"], "columns": "atom | place at x = 0, in Å from the defect's middle | move to x = 1, in Å | moments at x = 0 and 1, in μB | Bader charges likewise", "nearest_atoms": ["C1 | 0.00 0.00 1.70 | 0.00 0.00 -0.23 | 0.00 0.55 | 2.39 1.64", "Hf1 | 0.00 0.00 -1.70 | 0.00 0.00 0.07 | 0.00 0.03 | 2.77 2.76", "O1 | 1.29 -0.01 1.71 | 0.08 -0.06 0.01 | 0.00 0.09 | -1.41 -1.43", "O2 | -0.65 -1.11 1.71 | -0.09 -0.04 0.01 | 0.00 0.09 | -1.41 -1.43", "O4 | 0.81 -1.46 -0.56 | 0.01 -0.03 -0.02 | 0.00 0.02 | -1.59 -1.58", "O5 | -1.67 0.03 -0.56 | -0.03 0.01 -0.02 | 0.00 0.02 | -1.59 -1.58", "O6 | 0.86 1.43 -0.56 | 0.02 0.03 -0.02 | 0.00 0.02 | -1.59 -1.58", "O7 | 1.77 0.12 -2.73 | -0.01 0.00 0.00 | 0.00 0.00 | -1.63 -1.64", "O8 | -0.99 1.47 -2.73 | 0.00 -0.01 0.00 | 0.00 0.00 | -1.63 -1.64", "O9 | -0.78 -1.59 -2.73 | 0.01 0.01 0.00 | 0.00 0.00 | -1.63 -1.64", "Al1 | 0.04 2.82 3.05 | -0.01 -0.05 -0.02 | 0.00 0.01 | 2.58 2.58", "Al2 | -2.46 -1.37 3.05 | 0.05 0.01 -0.02 | 0.00 0.01 | 2.58 2.58", "Al3 | 2.42 -1.45 3.05 | -0.04 0.03 -0.02 | 0.00 0.01 | 2.58 2.58", "Al4 | 0.08 2.80 0.26 | -0.02 -0.04 0.04 | 0.00 0.01 | 2.59 2.59", "Al5 | -2.46 -1.33 0.26 | 0.04 0.00 0.04 | 0.00 0.01 | 2.59 2.59", "Al6 | 2.38 -1.47 0.26 | -0.02 0.04 0.04 | 0.00 0.01 | 2.59 2.59"]}, "curves_in_HSE06": {"columns": "x | Q in u½Å | the cell's energy in eV above its own minimum, of C_Al–Hf_Al(+2) | of C_Al–Hf_Al(+1). Brackets mark a point that the curve leaves out, as one charge's electrons are changing their state there or before it, and a dash one that wasn't obtained.", "points": ["-0.84 | -1.49 | 1.394 | 3.911", "-0.55 | -0.97 | 0.598 | 2.959", "-0.27 | -0.47 | 0.141 | 2.149", "0.00 | 0.00 | 0.000 | 1.455", "0.25 | 0.44 | 0.124 | 0.878", "0.50 | 0.88 | 0.488 | 0.413", "0.75 | 1.32 | 1.078 | 0.107", "1.00 | 1.76 | 1.865 | 0.000", "1.29 | 2.27 | 2.964 | 0.148", "1.58 | 2.78 | 4.224 | 0.597", "1.89 | 3.33 | 5.656 | 1.385", "2.24 | 3.94 | (7.285) | 2.568"]}, "host_crystal": {"primitive_cell_Å": ["-4.7596 0.0000 0.0000", "2.3798 -4.1219 0.0000", "-2.3798 1.3740 4.3321"], "supercell_matrix": [[-2, -3, -1], [0, 2, -1], [3, 0, -1]], "nearest_image_Å": 12.7, "means_over_directions_in_r²SCAN": {"optical_permittivity": 3.1, "static_permittivity": 10.1, "mean_longitudinal_optical_phonon_meV": 108}, "masses_of_one_band_and_valley_in_HSE06": {"electron": {"density_of_states": 0.38, "harmonic_mean": 0.38}, "hole": {"density_of_states": 2.1, "harmonic_mean": 0.9}}}, "notes_on_the_results": {"notes_with_values_in_HSE06_unless_they_name_another_method": ["C_Al–Hf_Al(+1) is never the lowest charge (a negative U), by at least 0.10 eV: +2 and 0 are equal at 4.26 eV from the valence band's edge.", "In DD-r²SCAN the level stops moving along the line before it reaches the conduction band. An excited state, which an extended curve may follow, or other motions could still take it there, so this doesn't show that electrons are captured slowly."]}, "run_times": ["HSE06 relaxation and search for lower electronic states in our DFT code, 3 runs (190 atoms): 22 to 27 s each on one H100.", "HSE06 in our DFT code: both charges' relaxations, the points of both curves, and the searches for lower electronic states (190 atoms): 185 s on one H100.", "HSE06 relaxation of the perfect supercell, and band edges in the primitive cell, in our DFT code (190 atoms): 22 s on one H200.", "HSE06 electron–phonon couplings with the band edges in our DFT code (190 atoms): 117 s on one H100.", "DD-r²SCAN in our DFT code: both charges' relaxations, the points of both curves, and the searches for lower electronic states (190 atoms): 187 s on one H100.", "DD-r²SCAN relaxation of the perfect supercell, and band edges in the primitive cell, in our DFT code (190 atoms): 14 s on one H200.", "HISS in our DFT code: both charges' relaxations, the points of both curves, and the searches for lower electronic states (190 atoms): 215 s on one H100.", "HISS relaxation of the perfect supercell, and band edges in the primitive cell, in our DFT code (190 atoms): 28 s on one H200.", "r²SCAN in our DFT code: both charges' relaxations, the points of both curves, and the searches for lower electronic states (190 atoms): 787 s on 32 vCPUs (AMD EPYC 9755).", "r²SCAN relaxation of the perfect supercell, and band edges in the primitive cell, in our DFT code (190 atoms): 12 s on 32 vCPUs (AMD EPYC)."]}